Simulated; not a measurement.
{"formula": "InSnSe2", "space_group": "I4mm", "property": "electric field gradients and quadrupole couplings", "method": {"name": "r²SCAN+rVV10", "program": "dft", "known_error": "In our tests on 74 crystals, 83 quadrupole couplings of various elements lay typically 10% from the measured ones, and within 25% four times in five, though small ones can be far off."}, "notes": ["The gradients are for atoms at rest. Vzz is the tensor's principal value of largest size. A coupling is the size of eQVzz/h, for the isotope's tabulated quadrupole moment Q (Stone, IAEA, INDC(NDS)-0833, 2021). A site's number counts its element's sites in the structure's order.", "Spin–orbit coupling is left out, which can move the gradients at and beside In and Sn. In our tests it moved some heavy elements' by next to nothing, and Bi's in Bi₂Se₃ by over half."], "caution": "Some of these results are doubtful; see the notes after them.", "values": {"sites": {"In": {"Vzz_1e21_V_per_m2": -7.28, "asymmetry": 0.0, "Vzz_axis": "along c (along its bonds to Se and Sn)", "isotope": "115In", "quadrupole_coupling_size_MHz": 136, "highest_NQR_line_MHz": 22.6}, "Sn": {"Vzz_1e21_V_per_m2": -14.1, "asymmetry": 0.0}, "Se1": {"Vzz_1e21_V_per_m2": 1.21, "asymmetry": 0.0}, "Se2": {"Vzz_1e21_V_per_m2": -10.3, "asymmetry": 0.0}}}, "structure": {"cell": {"a": 4.103, "c": 12.224}, "sites": [["In", "2a", 0, 0, 0], ["Sn", "2a", 0, 0, 0.2518], ["Se", "2a", 0, 0, 0.4815], ["Se", "2a", 0, 0, 0.7721]], "relaxed_in": "r²SCAN+rVV10", "starting_structure": "a calculated one from the Alexandria database"}, "ground_state": {"method": "r²SCAN+rVV10", "program": "dft", "energy_above_hull_meV_per_atom": 86, "magnetic_order": "none"}, "notes_on_the_results": {"notes": ["By Löwdin's projections, In's p orbital along the axis of Vzz holds 0.57 electrons, and the two across it 0.47 each on average. These counts move charge from anions to cations, so they compare only between sites with like neighbours, and to about 0.03 electron. In our tests an imbalance of under 0.2 electron followed the gradient poorly.", "At Sn, Se1 and Se2, a coarser mesh of k-points may change the gradient by up to a quarter, or by 0.04 × 10²¹ V/m² where it is small."]}, "run_times": {"this_property": ["r²SCAN+rVV10 single point with electric field gradients, 2 runs (4 atoms): 19 s (4,000 k-points) and 25 s (9,600 k-points) on 16 vCPUs (Intel Xeon).", "r²SCAN+rVV10 single point (4 atoms, 2,048 k-points): 48 s on 4 vCPUs (Intel Xeon).", "Together these used 15 vCPU-minutes."]}}